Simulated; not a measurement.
{"formula": "Sc4Zr3TaN8", "space_group": "R-3m", "property": "orbital make-up of the electronic states", "method": {"name": "r²SCAN, with Löwdin's projections of the states", "program": "our DFT code", "known_error": "In our tests on 61 crystals, our DFT code and VASP agreed within 0.05 eV on a centre and 1 point on a share nine times in ten, but another choice of orbitals often changes a share by 10 to 60% of itself, and typically moves a centre by 0.1 eV, or by 0.3 for an early metal's d and 0.7 for a metal's p."}, "notes": ["Our DFT code projects the states on free atoms' orbitals, made orthogonal by Löwdin's method, and our own script averages over energy, so counts and shares are approximate.", "A shell's centre is the mean energy of the middle 80% of its filled states, over all its element's atoms, and its marks are the means around their 10% and 90% points. Its count includes its share of the bonds, so a formally empty shell has one too.", "What a shell has below the lowest energy that is counted, as in the 2s bands of N, O and F, is left out, so its count can be short.", "Energies are from the Fermi level, and states are counted down to −12 eV. A shell may have gaps between its marks, so its centre is a mean and needn't be a level. Weight in a distant band can pull a mark far out, and the centre too.", "Densities of states are of both spins, and are converged to about 5%, except beside narrow peaks and in dips. Those at the Fermi level are averaged over about 0.1 eV, so beside a steep edge they take in its tail.", "The rest of the states lies in shells that aren't named, such as most elements' outer s, or in no orbital, as between the atoms. Most metals' empty p shells aren't projected on, so their neighbours' counts and shares take in part of that weight.", "The d shell of Sc is wide enough to take in part of the neighbours' states, so its weight in the filled states and at the Fermi level can be too high.", "These states are calculated without spin–orbit coupling, which would split Ta 5d."], "values": {"filled_shells": {"Sc 3d": {"electrons_per_atom": 1.5, "centre_eV": -4.11, "lower_mark_eV": -6.3, "upper_mark_eV": -0.7}, "Zr 4d": {"electrons_per_atom": 2.4, "centre_eV": -4.46, "lower_mark_eV": -6.6, "upper_mark_eV": -0.6}, "Ta 5d": {"electrons_per_atom": 3.1, "centre_eV": -4.47, "lower_mark_eV": -6.7, "upper_mark_eV": -0.5}, "N 2p": {"electrons_per_atom": 4.2, "centre_eV": -4.94, "lower_mark_eV": -6.5, "upper_mark_eV": -3.5}}, "states_at_the_fermi_level_per_eV_per_atom": 0.26, "mean_states_per_eV_per_atom_in_ranges_from_the_fermi_level": {"−1.5 to 0 eV": 0.18, "−0.3 to 0 eV": 0.25, "0 to 0.3 eV": 0.26, "0 to 1.5 eV": 0.34}, "shares_at_the_fermi_level_percent": {"Zr 4d": 33, "Sc 3d": 26, "Ta 5d": 19, "N 2p": 19, "the rest": 3}, "states_at_the_fermi_level_per_eV_per_atom_of_its_element": {"Sc 3d": 0.27, "Zr 4d": 0.46, "Ta 5d": 0.82, "N 2p": 0.098}}, "structure": {"cell": {"a": 6.369, "c": 15.674}, "sites": [["Sc", "3a", 0, 0, 0], ["Sc", "9e", 0.5, 0, 0], ["Zr", "9d", 0.5, 0, 0.5], ["Ta", "3b", 0, 0, 0.5], ["N", "6c", 0, 0, 0.2505], ["N", "18h", 0.1631, 0.8369, 0.5825]], "relaxed_in": "r²SCAN", "starting_structure": "a calculated one from the Alexandria database"}, "ground_state": {"method": "r²SCAN", "program": "our DFT code", "energy_above_hull_meV_per_atom": 49, "magnetic_order": "none"}, "notes_on_the_results": {"notes": ["Within 1.5 eV of the Fermi level the density of states, per eV and atom and averaged over about 0.1 eV, is highest (0.40) at the upper end of that range. Within 1.5 eV of the Fermi level it is lowest (0.093) at the lower end of that range."]}, "run_times": {"this_property": ["Our DFT code, r²SCAN single point with density of states (16 atoms, 7×7×7 k-mesh, 13×13×13 k-mesh for the density of states): 28 s on 16 vCPUs (AMD EPYC)."]}}